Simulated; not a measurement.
{"material": "amorphous La₉₀Al₁₀ oxide", "nominal_atomic_percent": {"Al": 4.0, "La": 36.0, "O": 60.0}, "how_its_cells_were_made": "The learned potential PET-MAD-S 1.6 cooled 6 melts of about 100 atoms (starting temperature 3700 to 4100 K) at 82 to 270 K/ps, with its pressure corrected to DFT's, to 45% of their starting temperature, and then to 300 K in a few ps. VASP, in r²SCAN+rVV10 without spin, then relaxed each glass's atoms and volume at 0 K. Springs kept the hot anions from pairing. So fast a quench leaves more disorder than a real glass has, and the composition may really crystallise or unmix.", "cell": "Number 2 of 6. One cell's values scatter about the glass's.", "atoms_in_the_cell": {"Al": 4, "La": 36, "O": 60}, "structure": {"method": "A learned potential's quench, last relaxed in r²SCAN+rVV10 by our DFT code.", "cubic_cell_side_angstrom": 11.951, "positions_angstrom": {"Al": [[7.24, 2.08, 0.43], [10.57, 6.67, 4.76], [0.61, 4.7, 2.97], [7.27, 6.06, 4.95]], "La": [[5.83, 4.83, 8.97], [3.21, 10.88, 8.73], [4.87, 8.34, 6.31], [5.96, 1.35, 9.51], [9.36, 3.88, 2.68], [2.35, 10.07, 0.4], [4.65, 11.49, 3.25], [1.33, 8.91, 5.82], [11.41, 9.87, 2.65], [11.52, 3.56, 5.78], [6.11, 10.29, 0.28], [3.21, 4.79, 11.94], [11.39, 0.1, 5.51], [9.09, 7.7, 11.65], [0.59, 7.07, 0.2], [2.89, 5.45, 6.15], [4.71, 3.41, 3.06], [0.53, 2.22, 9.19], [6.43, 11.52, 6.39], [7.13, 8.84, 3.36], [7.22, 9.21, 9.0], [0.29, 5.77, 8.61], [3.62, 1.3, 11.69], [7.12, 3.09, 5.69], [1.35, 1.3, 2.76], [10.62, 0.76, 0.24], [9.57, 4.22, 10.77], [3.34, 7.45, 9.62], [3.12, 1.95, 6.14], [11.3, 9.81, 9.49], [9.06, 6.12, 7.81], [8.5, 0.35, 3.48], [6.51, 5.7, 0.73], [3.34, 7.46, 2.57], [9.18, 1.12, 8.33], [9.49, 9.35, 6.11]], "O": [[4.91, 9.07, 8.7], [0.97, 1.71, 5.16], [7.22, 5.4, 6.61], [10.3, 4.15, 8.5], [7.17, 7.91, 1.21], [10.83, 6.41, 10.45], [8.89, 11.83, 6.21], [1.42, 3.84, 7.45], [3.49, 1.49, 3.99], [5.56, 10.05, 4.77], [1.54, 4.49, 4.45], [3.05, 2.87, 1.4], [5.98, 7.14, 4.5], [6.05, 0.83, 0.03], [7.19, 2.5, 7.93], [9.5, 8.42, 8.46], [3.12, 0.02, 1.57], [9.36, 2.74, 4.81], [7.32, 4.68, 3.86], [11.24, 8.27, 4.63], [1.46, 5.59, 1.73], [11.57, 10.2, 7.17], [4.21, 10.99, 10.91], [9.11, 10.03, 3.85], [10.66, 0.05, 9.89], [6.4, 1.14, 4.55], [0.92, 10.74, 4.31], [1.74, 5.64, 10.35], [7.93, 2.44, 10.76], [8.04, 9.67, 11.06], [8.81, 7.0, 4.93], [4.62, 0.64, 7.56], [11.01, 5.49, 3.55], [4.54, 3.68, 5.56], [11.21, 1.62, 7.34], [8.69, 1.75, 1.44], [8.93, 5.36, 0.8], [10.92, 8.86, 0.3], [6.4, 3.36, 1.31], [3.18, 10.01, 6.6], [3.01, 7.44, 4.93], [6.85, 11.03, 2.32], [4.51, 5.47, 1.93], [0.49, 11.58, 0.91], [4.48, 6.21, 7.81], [5.01, 5.96, 10.81], [1.35, 8.64, 2.03], [7.31, 11.52, 8.67], [2.88, 7.57, 0.03], [10.79, 0.28, 3.05], [11.77, 3.18, 2.51], [1.59, 9.41, 10.0], [7.24, 9.18, 6.68], [11.31, 2.66, 11.13], [11.01, 5.97, 6.34], [7.84, 5.89, 9.83], [2.24, 0.9, 9.71], [1.78, 7.18, 7.64], [4.44, 9.43, 1.88], [4.56, 3.14, 10.27]]}}, "density": {"method": "The volume that VASP's r²SCAN+rVV10 gave after the learned potential's quench.", "known_error": "It was 4% from the measured density (root mean square) in 45 oxide glasses and dense films.", "g_per_cm3": 5.9}, "thermal_conductivity": {"method": "Calculated by the harmonic theory of Allen and Feldman, in r²SCAN+rVV10 without spin, by our plane-wave PAW DFT code. That relaxed the cell's atoms again at its volume, to 0.003 eV/Å, and found its force constants by perturbation theory, at 500 eV and Γ. They were interpolated to 4×4×4 wavevectors, with the long-ranged forces of the Born charges. A mode's diffusivity sums its couplings to the others by the heat flux, and we gave that sum's delta function a Gaussian's standard deviation of 0.81 meV, which is four spacings of the lower half of the modes. The modes have Bose–Einstein statistics, and the structure is frozen at every temperature. Anharmonicity, the long free paths of sound waves, any electrons' heat and a film's interfaces are left out.", "known_error": "It usually reads low, and it failed its check on films. For about 55 bulk oxide glasses at room temperature, it gave a median 0.8 of the measured value, and 0.65 to 1.1 for eight in ten. About a quarter of those were measured as diffusivities, which we multiplied by our own heat capacities. For 19 oxide and nitride films the median was 0.8 too, but that range was 0.5 to 1.6, and it predicted the changes between one laboratory's films no better than assuming none. In–Zn and In–Ga–Zn oxides read 0.45 to 0.75, and no oxide of Hf or Zr could be checked. Other temperatures are nearly unchecked, and the cold values can be much lower still, as Si₃N₄'s was at 100 K.", "cautions": ["Some of these results are doubtful; see the notes after them."], "at_300_k_w_per_m_k": 0.719, "along_x_y_and_z_at_300_k_w_per_m_k": [0.741, 0.688, 0.727], "by_temperature_w_per_m_k": {"100 K": 0.436, "150 K": 0.562, "200 K": 0.639, "250 K": 0.687, "300 K": 0.719, "400 K": 0.755, "500 K": 0.773, "600 K": 0.784}, "notes_on_the_results": {"cautions": ["In this cell, some interpolated modes away from Γ are imaginary, and are left out."]}}, "dielectric_response": {"method": "Perturbation theory in r²SCAN+rVV10 by our DFT code, on a shifted 2×2×2 mesh, with the ions' part from the harmonic modes at Γ. One soft mode can dominate that part in a cell.", "known_error": "These weren't themselves checked against measurements. In 356 oxide cells both constants were a median 2% above those of a method in VASP, whose static constant erred by about 25% against measured oxides. That one was 1.6 to 1.8 times too high for five of nine films with much La or Zr, and only 0.4 to 0.6 of the four highest measured constants, those of Nb₂O₅, SrTa₂O₆, LaLuO₃ and a bismuth borate.", "electronic_dielectric_constant": 4.13, "static_dielectric_constant": 23.7, "mean_born_charges_e": {"Al": 2.66, "La": 4.01, "O": -2.59}}, "notes_on_the_results": {"remarks": ["1 of the 6 melts showed Bragg peaks at first, and ended amorphous only when cooled again, faster."]}, "run_times": ["r²SCAN+rVV10 relaxation, perturbation theory with a field and Allen–Feldman sums in our DFT code (100 atoms): 917 s on 16 vCPUs (AMD EPYC)."]}